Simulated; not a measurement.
{"formula": "K2PtF6", "space_group": "P-3m1", "property": "elastic stiffness", "method": {"name": "r²SCAN, from the stresses under strains of about 1% with the atoms relaxed, at 0 K", "program": "dft", "known_error": "In our tests of r²SCAN on semiconductors and insulators without moments, the bulk modulus was typically 6% from the measured one (167 crystals), and the shear modulus 4%, mostly too high (57)."}, "notes": ["The constants are the independent ones, in Voigt's notation, with x along a and y in the plane of a and b.", "The first three moduli are a polycrystal's, as Hill's means of Reuss's and Voigt's bounds, and they give the sound speeds and the Debye temperature. The hydrostatic bulk modulus is a single crystal's, in the limit of zero pressure. The minimum conductivity is Cahill's estimate of what vibrations alone would carry in the same solid fully disordered, at high temperature, and isn't the crystal's.", "An elastically stable crystal can still have unstable vibrations.", "The values leave out spin–orbit coupling.", "The remaining notes are on the crystal's structure and ground state.", "In our tests on compounds of Rh, Ir, Pd, Pt or Au with oxygen or a halogen, the gap in r²SCAN was typically 30 to 50% narrower than HSE06's, which may itself be too wide.", "With spin–orbit coupling a gap in r²SCAN is usually too narrow, so it needn't be nearer the real one than the gap without."], "caution": "The crystal's structure or ground state is in some doubt; see the notes after the results.", "structure": {"cell": {"a": 5.771, "c": 4.57}, "sites": [["K", "2d", "1/3", "2/3", 0.284], ["Pt", "1a", 0, 0, 0], ["F", "6i", 0.1646, 0.8354, 0.7724]], "relaxed_in": "r²SCAN", "starting_structure": "a measured one from the Crystallography Open Database"}, "values": {"bulk_modulus_GPa": 33.5, "shear_modulus_GPa": 16.4, "young_modulus_GPa": 42.3, "poisson_ratio": 0.29, "elastically_stable": true, "elastic_constants_GPa": {"C11": 64.3, "C12": 23.0, "C13": 20.9, "C33": 47.1, "C44": 13.6, "C14": -2.8}, "density_g_per_cm3": 4.88, "hydrostatic_bulk_modulus_GPa": 33.1, "bulk_modulus_bounds_GPa": [33.1, 33.9], "shear_modulus_bounds_GPa": [15.9, 17.0], "universal_anisotropy_index": 0.36, "bulk_over_shear_modulus": 2.04, "young_moduli_along_x_y_z_GPa": [50.7, 50.7, 37.1], "linear_compressibilities_along_x_y_z_per_TPa": [8.09, 8.09, 14.1], "longitudinal_sound_speed_km_per_s": 3.37, "transverse_sound_speed_km_per_s": 1.83, "mean_sound_speed_km_per_s": 2.05, "debye_temperature_K": 249, "minimum_lattice_thermal_conductivity_W_per_m_K": 0.65}, "ground_state": {"method": "r²SCAN", "program": "dft", "energy_above_hull_meV_per_atom": 0, "magnetic_order": "none"}, "notes_on_the_results": {"notes": ["The remaining notes are on the crystal's structure and ground state.", "Only estimates put some other structures of this formula higher, so one may still be lower. They rest partly on a stored DFT result in the DFT code's r²SCAN+rVV10, shifted by a fit to the scale of the DFT code's r²SCAN, and partly on a structure that a learned potential relaxed, and DFT didn't."]}, "run_times": {"this_property": ["r²SCAN relaxation in a fixed cell for the elastic constants, 4 runs (9 atoms, 175 k-points, 4 steps): 6 to 13 s each on 16 vCPUs (AMD EPYC), summing to 32 s.", "r²SCAN relaxation in a fixed cell for the elastic constants (9 atoms, 175 k-points, 2 steps): 8 s on 4 vCPUs (AMD EPYC).", "Together these used 9.1 vCPU-minutes."]}}